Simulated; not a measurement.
{"formula": "NiPt9In2", "space_group": "P4/mmm", "property": "Bader charges", "method": {"name": "r²SCAN, with Bader's analysis of the density", "program": "our DFT code", "known_error": "In our tests on over 100 crystals, our DFT code's and VASP's mean charges of an element differed by 0.01 e in the median, and by about 0.3 e at most, in perchlorates, where our DFT code's match a calculation with all the electrons."}, "notes": ["Sites are numbered by element in the order of the structure's list, and are given only where an element's atoms differ by 0.05 e or more.", "A Bader charge is not an oxidation state: in a salt it's usually smaller, and in an alloy it also counts how the atoms share the space.", "Our own script averages the atoms' charges, and gives any maximum of the density on a bond between two like atoms of a non-metal or metalloid to those atoms.", "Electrons between the atoms, as in an electride, count as an atom's unless the density has a maximum there.", "The values leave out spin–orbit coupling.", "The remaining notes are on the crystal's structure and ground state.", "r²SCAN can give a metal moments that are too large, or that the real one lacks, and can choose the wrong order."], "caution": "The crystal's structure or ground state is in some doubt; see the notes after the results.", "structure": {"cell": {"a": 3.975, "c": 11.845}, "sites": [["Ni", "1a", 0, 0, 0], ["Pt", "1c", 0.5, 0.5, 0], ["Pt", "2e", 0, 0.5, 0.5], ["Pt", "2h", 0.5, 0.5, 0.3283], ["Pt", "4i", 0, 0.5, 0.156], ["In", "2g", 0, 0, 0.3285]], "relaxed_in": "r²SCAN", "starting_structure": "a calculated one from the Alexandria database"}, "values": {"mean_charges_e": {"Ni": 0.62, "Pt": -0.32, "In": 1.15}, "charges_of_unlike_sites_e": {"Pt1": -0.16, "Pt2": -0.38, "Pt3": -0.41, "Pt4": -0.3}, "mean_basin_volumes_Å3": {"Ni": 9.9, "Pt": 16.9, "In": 12.7}}, "ground_state": {"method": "r²SCAN", "program": "our DFT code", "energy_above_hull_meV_per_atom": 22, "magnetic_order": "antiferromagnetic"}, "notes_on_the_results": {"notes": ["The remaining notes are on the crystal's structure and ground state.", "In its magnetic order, a distortion strains the crystal by up to 0.7% and shifts atoms by up to 0.02 Å, which is averaged out in the structure that is given."]}, "run_times": {"this_property": ["Our DFT code, r²SCAN single point with Bader charges (24 atoms, 280 k-points, spin-polarised): 99 s on 16 vCPUs (AMD EPYC)."]}}